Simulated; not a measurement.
{"formula": "La4PdGe", "space_group": "Pmmn", "property": "orbital make-up of the electronic states", "method": {"name": "r²SCAN, with Löwdin's projections of the states", "program": "our DFT code", "known_error": "In our tests on 61 crystals, our DFT code and VASP agreed within 0.05 eV on a centre and 1 point on a share nine times in ten, but another choice of orbitals often changes a share by 10 to 60% of itself, and typically moves a centre by 0.1 eV, or by 0.3 for an early metal's d and 0.7 for a metal's p."}, "notes": ["Our DFT code projects the states on free atoms' orbitals, made orthogonal by Löwdin's method, and our own script averages over energy, so counts and shares are approximate.", "A shell's centre is the mean energy of the middle 80% of its filled states, over all its element's atoms, and its marks are the means around their 10% and 90% points. Its count includes its share of the bonds, so a formally empty shell has one too.", "Energies are from the Fermi level, and states are counted down to −12 eV, or −17 for La 5d, Ge 4s and Ge 4p. A shell may have gaps between its marks, so its centre is a mean and needn't be a level. Weight in a distant band can pull a mark far out, and the centre too.", "Densities of states are of both spins, and are converged to about 5%, except beside narrow peaks and in dips. Those at the Fermi level are averaged over about 0.1 eV, so beside a steep edge they take in its tail.", "The rest of the states lies in shells that aren't named, such as most elements' outer s, or in no orbital, as between the atoms. Most metals' empty p shells aren't projected on, so their neighbours' counts and shares take in part of that weight.", "The d shell of La is wide enough to take in part of the neighbours' states, so its weight in the filled states and at the Fermi level can be too high.", "The f shell of La is empty in the free atom, so its count is mixed in from other states, and its weight in the filled states and at the Fermi level depends much on the projection."], "values": {"filled_shells": {"La 5d": {"electrons_per_atom": 2.3, "centre_eV": -1.55, "lower_mark_eV": -4.4, "upper_mark_eV": -0.2}, "La 4f": {"electrons_per_atom": 0.2, "centre_eV": -1.38, "lower_mark_eV": -3.5, "upper_mark_eV": -0.2}, "Pd 4d": {"electrons_per_atom": 9.1, "centre_eV": -3.39, "lower_mark_eV": -3.8, "upper_mark_eV": -2.8}, "Ge 4s": {"electrons_per_atom": 1.3, "centre_eV": -8.12, "lower_mark_eV": -8.2, "upper_mark_eV": -7.7}, "Ge 4p": {"electrons_per_atom": 2.8, "centre_eV": -2.07, "lower_mark_eV": -2.8, "upper_mark_eV": -1.1}}, "states_at_the_fermi_level_per_eV_per_atom": 0.95, "mean_states_per_eV_per_atom_in_ranges_from_the_fermi_level": {"−1.5 to 0 eV": 0.69, "−0.3 to 0 eV": 0.88, "0 to 0.3 eV": 1.03, "0 to 1.5 eV": 1.22}, "shares_at_the_fermi_level_percent": {"La 5d": 70, "La 4f": 9, "Ge 4p": 4, "Pd 4d": 3, "Ge 4s": 1, "the rest": 14}, "states_at_the_fermi_level_per_eV_per_atom_of_its_element": {"La 5d": 1.0, "La 4f": 0.13, "Pd 4d": 0.15, "Ge 4s": 0.035, "Ge 4p": 0.23}}, "structure": {"origin_choice": 2, "cell": {"a": 5.192, "b": 7.192, "c": 9.039}, "sites": [["La", "2a", 0.25, 0.25, 0.1176], ["La", "2b", 0.25, 0.75, 0.4441], ["La", "4e", 0.25, 0.0257, 0.783], ["Pd", "2a", 0.25, 0.25, 0.4316], ["Ge", "2b", 0.25, 0.75, 0.0888]], "relaxed_in": "r²SCAN", "starting_structure": "a calculated one from the Alexandria database"}, "ground_state": {"method": "r²SCAN", "program": "our DFT code", "energy_above_hull_meV_per_atom": 104, "magnetic_order": "none"}, "notes_on_the_results": {"notes": ["Within 1.5 eV of the Fermi level the density of states, per eV and atom and averaged over about 0.1 eV, is highest (1.68) at the upper end of that range. Within 1.5 eV of the Fermi level it is lowest (0.15) at −1.30 eV.", "The remaining notes are on the crystal's structure and ground state.", "The crystal's relaxation began in space group P2_1/m with 12 atoms in the primitive cell, and ended within 0.03 Å of the higher symmetry of space group Pmmn."]}, "run_times": {"this_property": ["Our DFT code, r²SCAN single point with density of states (12 atoms, 140 k-points, 936-point k-mesh for the density of states): 2.0 min on 16 vCPUs (Intel Xeon)."]}}